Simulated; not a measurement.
{"series": "F, at the vacancy that O135 leaves in a stack of amorphous Al₂O₃ on amorphous InGa₃Zn₂O₈, and in stacks made from the same glass, by the channel's share of In among In and Ga", "what_changes": "the channel's share of In among In and Ga, and with it the glass's own bonds and built-in field, as it rearranged when its cations were replaced. So a change between members is partly an accident of this small cell, and needn't have the sign of the mean over a film", "about": "These values are gathered from the members' own records, and the series may have further members that aren't given here. A pair of members is compared in the methods that have both. The methods disagree on it if two put it in opposite orders, each by more than any stated margin, and it's otherwise too close to tell if one is within that margin. Signs are counted likewise. A percentage is null where the mean size is within the margin. Agreement between methods doesn't show that they're right.", "quantities": [{"quantity": "the binding energy against the free atoms or radicals, in eV, with the Fermi level at mid-gap in the material that each member names", "methods_and_checks": [{"for": ["50%: a vacancy of O, with amorphous InGaZnO₄"], "about": "Plane-wave PAW DFT, with waves that fade out about a cutoff of 510 eV and end at 561, the one k-point (¼, ¼, ¼) and 0.01 eV of Gaussian smearing. The meta-GGA r²SCAN and the screened hybrid HSE06 each relaxed all the atoms, at a fixed lattice. The learned potential PET-MAD proposed the forms. Each defect is in its lowest held charge, and a group such as OH is whole unless a note says otherwise. A layer's band edges are calculated apart, in the same functional on a k-mesh, and lined up by the potential at its inner atoms. They are the bulk material's, and lack a thin layer's confinement, though a monolayer's are those of the lone sheet. A crystal's have r²SCAN's shift from spin–orbit coupling, which nothing else has, and a glass's lie in the tails of its bands. Against 10 measured activation energies of H₂'s reaction with dangling bonds and of the H's loss, with zero-point terms, HSE06 was 0.35 eV off on average (16% of their size). That missed our marks, but beat predicting no change between like cases. The others' mean misses were: HISS 0.36 eV (17%), r²SCAN 0.39 eV (18%). At the Si and Ge of a channel, its barriers counted from H₂ in the gas were on average 0.33 eV too low (21%), and its energies to free an H atom 0.48 eV too high (18%). Some of the measured barriers count from H₂ dissolved in the oxide, which could move that first error by 0.1 eV (6%) either way. Those are all in Si, SiGe, SiC or SiO₂, and no other material's, passivant's or step's energy was checked. r²SCAN's anharmonic X–H stretches were on average 2.6% from 12 measured ones, some of them on free surfaces. That failed our check, as it did no better between like cases than predicting no change. Against 10 measured levels of dangling bonds at Si and SiC under SiO₂, HSE06 was 0.58 eV off on average (28% of the gap). That failed our check, as it did no better between like cases than predicting no change. On Si its +1/0 levels were on average 0.31 eV too low (28%), and its 0/−1 levels 0.13 eV too high (12%). On SiC those of a C adatom over a second-layer C, which may not be the measured centre, were 2.01 eV too high (62%). Against 46 measured levels of main-group defects in bulk crystals, placed in the middle of such stacks' channels, HSE06 gave a value for 43, and was 0.13 eV off on average (7% of the gap). That missed our marks, but beat predicting no change between like cases. Against 24 measured levels of transition metals placed likewise, HSE06 was 0.18 eV off on average (13% of the gap). That passed our check. Against 9 measured levels in insulators, which are less surely assigned, HSE06 gave a value for 7, and was 0.54 eV off on average (8% of the insulator's calculated gap), mostly too low. That missed our marks, but beat predicting no change between like cases. Against 36 measured valence offsets at insulators, HSE06 was 0.73 eV off on average (36% of their size), mostly too low. That missed our marks, but beat predicting no change between like cases. HSE06's isotropic hyperfine couplings were a median of 22% from 9 measured ones. That missed our marks, but beat predicting no change between like cases. For amorphous Al₂O₃ on amorphous InGaZnO₄, the HSE06 barrier for holes from amorphous InGaZnO₄ into amorphous Al₂O₃, as a mean over its interfaces, is 1.21 eV (127%) under one laboratory's measurement, and has the opposite sign, so which side's band edge is the higher is probably wrong here."}, {"for": ["75%: a vacancy of O, with amorphous In₃GaZn₂O₈"], "about": "Plane-wave PAW DFT, with waves that fade out about a cutoff of 510 eV and end at 561, the one k-point (¼, ¼, ¼) and 0.01 eV of Gaussian smearing. The meta-GGA r²SCAN and the screened hybrid HSE06 each relaxed all the atoms, at a fixed lattice. The learned potential PET-MAD proposed the forms. Each defect is in its lowest held charge, and a group such as OH is whole unless a note says otherwise. A layer's band edges are calculated apart, in the same functional on a k-mesh, and lined up by the potential at its inner atoms. They are the bulk material's, and lack a thin layer's confinement, though a monolayer's are those of the lone sheet. A crystal's have r²SCAN's shift from spin–orbit coupling, which nothing else has, and a glass's lie in the tails of its bands. Against 10 measured activation energies of H₂'s reaction with dangling bonds and of the H's loss, with zero-point terms, HSE06 was 0.35 eV off on average (16% of their size). That missed our marks, but beat predicting no change between like cases. The others' mean misses were: HISS 0.36 eV (17%), r²SCAN 0.39 eV (18%). At the Si and Ge of a channel, its barriers counted from H₂ in the gas were on average 0.33 eV too low (21%), and its energies to free an H atom 0.48 eV too high (18%). Some of the measured barriers count from H₂ dissolved in the oxide, which could move that first error by 0.1 eV (6%) either way. Those are all in Si, SiGe, SiC or SiO₂, and no other material's, passivant's or step's energy was checked. r²SCAN's anharmonic X–H stretches were on average 2.6% from 12 measured ones, some of them on free surfaces. That failed our check, as it did no better between like cases than predicting no change. Against 10 measured levels of dangling bonds at Si and SiC under SiO₂, HSE06 was 0.58 eV off on average (28% of the gap). That failed our check, as it did no better between like cases than predicting no change. On Si its +1/0 levels were on average 0.31 eV too low (28%), and its 0/−1 levels 0.13 eV too high (12%). On SiC those of a C adatom over a second-layer C, which may not be the measured centre, were 2.01 eV too high (62%). Against 46 measured levels of main-group defects in bulk crystals, placed in the middle of such stacks' channels, HSE06 gave a value for 43, and was 0.13 eV off on average (7% of the gap). That missed our marks, but beat predicting no change between like cases. Against 24 measured levels of transition metals placed likewise, HSE06 was 0.18 eV off on average (13% of the gap). That passed our check. Against 9 measured levels in insulators, which are less surely assigned, HSE06 gave a value for 7, and was 0.54 eV off on average (8% of the insulator's calculated gap), mostly too low. That missed our marks, but beat predicting no change between like cases. Against 36 measured valence offsets at insulators, HSE06 was 0.73 eV off on average (36% of their size), mostly too low. That missed our marks, but beat predicting no change between like cases. HSE06's isotropic hyperfine couplings were a median of 22% from 9 measured ones. That missed our marks, but beat predicting no change between like cases."}], "members": [{"member": "50%: a vacancy of O, with amorphous InGaZnO₄", "note": "At mid-gap HSE06 has the charge +2 when bare, and +1 with the passivant.", "HSE06": 4.72, "HISS": 4.78, "r²SCAN": 5.47}, {"member": "75%: a vacancy of O, with amorphous In₃GaZn₂O₈", "note": "At mid-gap HSE06 has the charge +2 when bare, and +1 with the passivant. Bare: In charge +2 the atoms ended in different forms in HSE06 and r²SCAN, so part of their difference is one of structure.", "HSE06": 4.76, "HISS": 4.85, "r²SCAN": 5.7}], "agreement": {"margin": 0.05, "all methods": {"on_each_member's_sign": {"agree": 2, "disagree": 0}, "on_each_pair's_order": {"agree": 0, "disagree": 0, "too_close_to_tell": 1}}, "HISS against HSE06": {"on_each_member's_sign": {"agree": 2, "disagree": 0}, "on_each_pair's_order": {"agree": 0, "disagree": 0, "too_close_to_tell": 1}, "mean_difference": 0.075, "mean_absolute_difference_as_percent_of_the_mean_size": 1.6, "mean_absolute_difference_in_changes_between_members_as_percent_of_their_mean_size": null}, "r²SCAN against HSE06": {"on_each_member's_sign": {"agree": 2, "disagree": 0}, "on_each_pair's_order": {"agree": 0, "disagree": 0, "too_close_to_tell": 1}, "mean_difference": 0.845, "mean_absolute_difference_as_percent_of_the_mean_size": 17.8, "mean_absolute_difference_in_changes_between_members_as_percent_of_their_mean_size": null}}}, {"quantity": "the energy that passivation takes up, in eV, with atoms exchanged with their elements and the Fermi level at mid-gap in the material that each member names", "methods_and_checks": [{"for": ["50%: a vacancy of O, with amorphous InGaZnO₄"], "about": "Plane-wave PAW DFT, with waves that fade out about a cutoff of 510 eV and end at 561, the one k-point (¼, ¼, ¼) and 0.01 eV of Gaussian smearing. The meta-GGA r²SCAN and the screened hybrid HSE06 each relaxed all the atoms, at a fixed lattice. The learned potential PET-MAD proposed the forms. Each defect is in its lowest held charge, and a group such as OH is whole unless a note says otherwise. A layer's band edges are calculated apart, in the same functional on a k-mesh, and lined up by the potential at its inner atoms. They are the bulk material's, and lack a thin layer's confinement, though a monolayer's are those of the lone sheet. A crystal's have r²SCAN's shift from spin–orbit coupling, which nothing else has, and a glass's lie in the tails of its bands. Against 10 measured activation energies of H₂'s reaction with dangling bonds and of the H's loss, with zero-point terms, HSE06 was 0.35 eV off on average (16% of their size). That missed our marks, but beat predicting no change between like cases. The others' mean misses were: HISS 0.36 eV (17%), r²SCAN 0.39 eV (18%). At the Si and Ge of a channel, its barriers counted from H₂ in the gas were on average 0.33 eV too low (21%), and its energies to free an H atom 0.48 eV too high (18%). Some of the measured barriers count from H₂ dissolved in the oxide, which could move that first error by 0.1 eV (6%) either way. Those are all in Si, SiGe, SiC or SiO₂, and no other material's, passivant's or step's energy was checked. r²SCAN's anharmonic X–H stretches were on average 2.6% from 12 measured ones, some of them on free surfaces. That failed our check, as it did no better between like cases than predicting no change. Against 10 measured levels of dangling bonds at Si and SiC under SiO₂, HSE06 was 0.58 eV off on average (28% of the gap). That failed our check, as it did no better between like cases than predicting no change. On Si its +1/0 levels were on average 0.31 eV too low (28%), and its 0/−1 levels 0.13 eV too high (12%). On SiC those of a C adatom over a second-layer C, which may not be the measured centre, were 2.01 eV too high (62%). Against 46 measured levels of main-group defects in bulk crystals, placed in the middle of such stacks' channels, HSE06 gave a value for 43, and was 0.13 eV off on average (7% of the gap). That missed our marks, but beat predicting no change between like cases. Against 24 measured levels of transition metals placed likewise, HSE06 was 0.18 eV off on average (13% of the gap). That passed our check. Against 9 measured levels in insulators, which are less surely assigned, HSE06 gave a value for 7, and was 0.54 eV off on average (8% of the insulator's calculated gap), mostly too low. That missed our marks, but beat predicting no change between like cases. Against 36 measured valence offsets at insulators, HSE06 was 0.73 eV off on average (36% of their size), mostly too low. That missed our marks, but beat predicting no change between like cases. HSE06's isotropic hyperfine couplings were a median of 22% from 9 measured ones. That missed our marks, but beat predicting no change between like cases. For amorphous Al₂O₃ on amorphous InGaZnO₄, the HSE06 barrier for holes from amorphous InGaZnO₄ into amorphous Al₂O₃, as a mean over its interfaces, is 1.21 eV (127%) under one laboratory's measurement, and has the opposite sign, so which side's band edge is the higher is probably wrong here."}, {"for": ["75%: a vacancy of O, with amorphous In₃GaZn₂O₈"], "about": "Plane-wave PAW DFT, with waves that fade out about a cutoff of 510 eV and end at 561, the one k-point (¼, ¼, ¼) and 0.01 eV of Gaussian smearing. The meta-GGA r²SCAN and the screened hybrid HSE06 each relaxed all the atoms, at a fixed lattice. The learned potential PET-MAD proposed the forms. Each defect is in its lowest held charge, and a group such as OH is whole unless a note says otherwise. A layer's band edges are calculated apart, in the same functional on a k-mesh, and lined up by the potential at its inner atoms. They are the bulk material's, and lack a thin layer's confinement, though a monolayer's are those of the lone sheet. A crystal's have r²SCAN's shift from spin–orbit coupling, which nothing else has, and a glass's lie in the tails of its bands. Against 10 measured activation energies of H₂'s reaction with dangling bonds and of the H's loss, with zero-point terms, HSE06 was 0.35 eV off on average (16% of their size). That missed our marks, but beat predicting no change between like cases. The others' mean misses were: HISS 0.36 eV (17%), r²SCAN 0.39 eV (18%). At the Si and Ge of a channel, its barriers counted from H₂ in the gas were on average 0.33 eV too low (21%), and its energies to free an H atom 0.48 eV too high (18%). Some of the measured barriers count from H₂ dissolved in the oxide, which could move that first error by 0.1 eV (6%) either way. Those are all in Si, SiGe, SiC or SiO₂, and no other material's, passivant's or step's energy was checked. r²SCAN's anharmonic X–H stretches were on average 2.6% from 12 measured ones, some of them on free surfaces. That failed our check, as it did no better between like cases than predicting no change. Against 10 measured levels of dangling bonds at Si and SiC under SiO₂, HSE06 was 0.58 eV off on average (28% of the gap). That failed our check, as it did no better between like cases than predicting no change. On Si its +1/0 levels were on average 0.31 eV too low (28%), and its 0/−1 levels 0.13 eV too high (12%). On SiC those of a C adatom over a second-layer C, which may not be the measured centre, were 2.01 eV too high (62%). Against 46 measured levels of main-group defects in bulk crystals, placed in the middle of such stacks' channels, HSE06 gave a value for 43, and was 0.13 eV off on average (7% of the gap). That missed our marks, but beat predicting no change between like cases. Against 24 measured levels of transition metals placed likewise, HSE06 was 0.18 eV off on average (13% of the gap). That passed our check. Against 9 measured levels in insulators, which are less surely assigned, HSE06 gave a value for 7, and was 0.54 eV off on average (8% of the insulator's calculated gap), mostly too low. That missed our marks, but beat predicting no change between like cases. Against 36 measured valence offsets at insulators, HSE06 was 0.73 eV off on average (36% of their size), mostly too low. That missed our marks, but beat predicting no change between like cases. HSE06's isotropic hyperfine couplings were a median of 22% from 9 measured ones. That missed our marks, but beat predicting no change between like cases."}], "members": [{"member": "50%: a vacancy of O, with amorphous InGaZnO₄", "note": "At mid-gap HSE06 has the charge +2 when bare, and +1 with the passivant.", "HSE06": -3.95, "HISS": -4.13, "r²SCAN": -4.61}, {"member": "75%: a vacancy of O, with amorphous In₃GaZn₂O₈", "note": "At mid-gap HSE06 has the charge +2 when bare, and +1 with the passivant. Bare: In charge +2 the atoms ended in different forms in HSE06 and r²SCAN, so part of their difference is one of structure.", "HSE06": -3.98, "HISS": -4.2, "r²SCAN": -4.85}], "agreement": {"margin": 0.05, "all methods": {"on_each_member's_sign": {"agree": 2, "disagree": 0}, "on_each_pair's_order": {"agree": 0, "disagree": 0, "too_close_to_tell": 1}}, "HISS against HSE06": {"on_each_member's_sign": {"agree": 2, "disagree": 0}, "on_each_pair's_order": {"agree": 0, "disagree": 0, "too_close_to_tell": 1}, "mean_difference": -0.2, "mean_absolute_difference_as_percent_of_the_mean_size": 5.0, "mean_absolute_difference_in_changes_between_members_as_percent_of_their_mean_size": null}, "r²SCAN against HSE06": {"on_each_member's_sign": {"agree": 2, "disagree": 0}, "on_each_pair's_order": {"agree": 0, "disagree": 0, "too_close_to_tell": 1}, "mean_difference": -0.765, "mean_absolute_difference_as_percent_of_the_mean_size": 19.3, "mean_absolute_difference_in_changes_between_members_as_percent_of_their_mean_size": null}}}]}